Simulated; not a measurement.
{"formula": "Ca3NiC4", "space_group": "C2/m", "property": "relaxed structure and formation energy", "method": {"name": "r²SCAN", "program": "dft", "known_error": "On alloys and other crystals with few anions or none in our tests, it missed measured formation enthalpies by 0.05 eV per atom and volumes by 1.5% on average. Its competing phases and elements may have used any of our builds. Put on one zero, their energies agreed within 0.13 meV per atom in nine of ten, but about one magnetic run in fifty ended in another state."}, "notes": ["DFT took every step of the relaxation. No distortion of lower symmetry was looked for, except any that an order of spins or orbitals brings, so the crystal may be unstable against one.", "The hull is built from a list of measured and predicted phases of these elements, in the same method. Most of those were relaxed by a learned potential and then loosely by DFT, which in a few left the potential's cell as it was.", "In our tests the cohesive energies of 22 transition metals missed by 0.4 eV per atom on average, and a compound carries its elements' errors in proportion.", "The states at the Fermi level are averaged over about 0.1 eV.", "A label such as Ca1 counts that element's sites, in the structure's order.", "The formation energy is relative to fcc Ca, ferromagnetic fcc Ni and graphite.", "Our list of phases has no other structure of this formula, so none was compared."], "caution": "Some of these results are doubtful; see the notes after them.", "values": {"formation_energy_eV_per_atom": -0.204, "energy_above_hull_meV_per_atom": 64, "cohesive_energy_eV_per_atom": 5.37, "band_gap_eV": 0.0, "states_at_fermi_level_per_eV_per_atom": 0.38, "unenhanced_sommerfeld_coefficient_mJ_per_K2_per_mol_of_atoms": 0.9, "density_g_per_cm3": 3.06, "volume_Å3_per_atom": 15.37, "magnetic_order": "none", "dimensions_of_bonding": 3, "is_polar": false, "nearest_neighbours_Å": {"C–C": 1.3, "Ni–C": 1.81, "Ca–C": 2.51}, "neighbours": {"Ca1": "4 C at 2.71 Å [CaC₄ square, angles 85 to 95°; 4 more C at 3.41 Å]", "Ca2": "7 C at 2.51 to 2.82 Å", "Ni": "2 C at 1.81 Å (180° apart)", "C1": "1 C at 1.30 Å and 5 Ca (1 at 2.51, 2 at 2.68 and 2 at 2.82 Å)", "C2": "1 C at 1.30 Å, 1 Ni at 1.81 Å (C–C–Ni 176°) and 4 Ca (2 at 2.67 and 2 at 2.71 Å)"}, "shortest_distances_of_other_pairs_Å": {"Ca–Ni": 2.74, "Ca–Ca": 3.26, "Ni–Ni": 3.67}, "lowest_mixture_of_other_formulas": [{"formula": "Ca4Ni3C5", "space_group": "C2/m", "share_of_atoms": 0.5, "formation_energy_eV_per_atom": -0.264, "structure_is_from": "the Materials Project"}, {"formula": "Ca2C3", "space_group": "C2/m", "share_of_atoms": 0.486, "formation_energy_eV_per_atom": -0.28, "structure_is_from": "our own calculations"}, {"formula": "Ca", "share_of_atoms": 0.014}], "energy_above_that_mixture_meV_per_atom": 64, "lower_form_from_a_second_start": {"space_group": "C2/m", "cell": {"a": 15.389, "b": 3.618, "c": 4.555, "beta": 103.16}, "sites": [["Ca", "2a", 0, 0, 0], ["Ca", "4i", 0.1724, 0, 0.7075], ["Ni", "2d", 0, 0.5, 0.5], ["C", "4i", 0.3421, 0, 0.8127], ["C", "4i", 0.4062, 0, 0.668]]}}, "structure": {"cell": {"a": 16.545, "b": 3.673, "c": 4.072, "beta": 96.41}, "sites": [["Ca", "2a", 0, 0, 0], ["Ca", "4i", 0.1777, 0, 0.7231], ["Ni", "2d", 0, 0.5, 0.5], ["C", "4i", 0.3303, 0, 0.7576], ["C", "4i", 0.4028, 0, 0.662]], "relaxed_in": "r²SCAN", "before_relaxation": {"source": "a calculated one from the Open Quantum Materials Database", "space_group": "C2/m", "cell": {"a": 16.887, "b": 3.712, "c": 3.991, "beta": 94.97}, "sites": [["Ca", "2a", 0, 0, 0], ["Ca", "4i", 0.1791, 0, 0.7309], ["Ni", "2d", 0, 0.5, 0.5], ["C", "4i", 0.3279, 0, 0.748], ["C", "4i", 0.4012, 0, 0.6646]]}}, "notes_on_the_results": {"notes": ["Through its 4 C, Ca1 shares edges with 4 Ca, and corners with 4 Ca (Ca–C–Ca 173°). Through its 7 C, Ca2 shares faces with 2 Ca, edges with 7 Ca, and corners with 6 Ca. That count leaves out Ni.", "Started from a learned potential's guess instead, DFT relaxes the crystal into another form, with space group C2/m and 15.43 Å³ per atom, which is 4 meV per atom lower.", "Neighbours in that form: Ca1 has 8 C (4 at 2.58 and 4 at 2.99 Å) and 4 Ni at 2.91 Å. Ca2 has 7 C at 2.55 to 2.95 Å. Ni has 2 C at 1.78 Å (180° apart). C1 has 1 C at 1.30 Å and 7 Ca (1 at 2.55 and 6 at 2.88 to 2.99 Å). C2 has 1 C at 1.30 Å, 1 Ni at 1.78 Å (C–C–Ni 175°) and 4 Ca (2 at 2.58 and 2 at 2.59 Å). The shortest Ca–Ca distance is 3.23 Å and Ni–Ni 3.62 Å.", "The other values and the later notes are of the crystal, and not of that form.", "The relaxed crystal is itself among the listed phases, one from OQMD.", "No lower state came from starting with parallel or opposed spins."]}, "run_times": {"relaxation_and_ground_state": ["The learned potential PET-OMat, first guess at the structure, which DFT may not use (8 atoms): 15 s on 4 vCPUs (AMD EPYC).", "r²SCAN single point, 6 runs (8 atoms): from 7 s (324 k-points, light settings) to 16 s (280 k-points, spin-polarised, light settings) on 4 vCPUs (AMD EPYC), summing to 64 s.", "r²SCAN single point, 9 runs: from 7 s (8 atoms, 320 k-points, spin-polarised, light settings) to 20 s (16 atoms, 162 k-points, spin-polarised, light settings) on 16 vCPUs (AMD EPYC), summing to 93 s.", "r²SCAN relaxation, 2 runs (8 atoms, 320 k-points, 7 steps): 12 to 13 s each on 16 vCPUs (AMD EPYC).", "r²SCAN relaxation (8 atoms, 128 k-points, 7 steps): 18 s on 4 vCPUs (AMD EPYC).", "r²SCAN single point with band energies (8 atoms, 384 k-points, bands at 467 k-points): 10 s on 16 vCPUs (AMD EPYC).", "Together these used 41 vCPU-minutes."]}}